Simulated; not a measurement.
{"formula": "RbBiSiS4", "space_group": "P2_1/c", "property": "spin–orbit splittings at the band edges", "method": {"name": "r²SCAN with spin–orbit coupling", "program": "dft", "known_error": "In our tests on 11 semiconductors with no atom heavier than tellurium, r²SCAN's split-off energies were typically 5% under the measured ones (in Carrier and Wei, arXiv:cond-mat/0403409), while its gaps are usually too narrow, and its spin splittings have had only one test against measurement (Sakano et al., arXiv:1205.3005)."}, "notes": ["The bands, and so the gap, were made self-consistent with spin–orbit coupling, with no atom moved.", "The crystal has an inversion, which with time reversal keeps every level twofold, so no band's spins are split.", "Coordinates of k are in the reciprocal axes of the conventional cell.", "The remaining notes are on the crystal's structure and ground state.", "Without spin–orbit coupling, the gap in r²SCAN+rVV10 of a compound of Pb, Bi or Po can be far wider than the real one, as it is in PbTe and Bi₂Te₃.", "With spin–orbit coupling a gap in r²SCAN+rVV10 is usually too narrow, so it needn't be nearer the real one than the gap without."], "structure": {"cell": {"a": 6.47, "b": 6.731, "c": 17.745, "beta": 108.33}, "sites": [["Rb", "4e", 0.219, 0.2534, 0.4655], ["Bi", "4e", 0.2617, 0.2051, 0.2226], ["Si", "4e", 0.2971, 0.7304, 0.8412], ["S", "4e", 0.0944, 0.7555, 0.414], ["S", "4e", 0.0978, 0.685, 0.7205], ["S", "4e", 0.4775, 0.5065, 0.1351], ["S", "4e", 0.4914, 0.509, 0.3557]], "relaxed_in": "r²SCAN+rVV10", "starting_structure": "a measured one from the Crystallography Open Database"}, "values": {"r²SCAN_gap_without_the_coupling_eV": 2.3, "r²SCAN_gap_with_the_coupling_eV": 1.84, "valence_top_at": "near k = (0.25, 0.21, −0.58)", "conduction_bottom_at": "zone-boundary point k = (0.5, 0, 0)", "valence_spin_splitting_meV": 0, "valence_spin_splitting_coefficient_α_eV_Å": 0, "conduction_spin_splitting_meV": 0, "conduction_spin_splitting_coefficient_α_eV_Å": 0}, "ground_state": {"method": "r²SCAN+rVV10", "program": "dft", "energy_above_hull_meV_per_atom": 0, "magnetic_order": "none"}, "notes_on_the_results": {"notes": ["Without the coupling, neither edge is a threefold level that lies clear of the other bands, so no split-off energy is given."]}, "run_times": {"this_property": ["r²SCAN single point (28 atoms, 18 k-points): 25 s on 4 vCPUs (AMD EPYC).", "r²SCAN single point (28 atoms, 60 k-points): 14 s on 16 vCPUs (AMD EPYC).", "r²SCAN single point with band energies, 3 runs (28 atoms, 18 k-points): from 12 s (bands at 15 k-points) to 27 s (bands at 58 k-points) on 16 vCPUs (AMD EPYC), summing to 53 s.", "r²SCAN+SOC single point with band energies (28 atoms, 18 k-points, with a search for the band edges over many further k-points): 30 s on 16 vCPUs (AMD EPYC).", "Together these used 28 vCPU-minutes."]}}